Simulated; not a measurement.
{"title": "Selective deposition: binding and first reactions of Mo(CO)₆ [hexacarbonylmolybdenum] on bare W(110)", "notation": "A star marks what is bound to the surface. CO is carbonyl.", "series": [{"series": "Selective deposition: Mo(CO)₆ [hexacarbonylmolybdenum] on each surface", "what_changes": "the surface"}, {"series": "Selective deposition: each precursor on bare W(110)", "what_changes": "the precursor"}], "method": {"slab": "The slab was cut from the bulk crystal, with 4 atomic layers. The lowest 2 are held at the bulk's places. For this record DFT relaxed all but the 32 held atoms of the slab's 64 (W₆₄), in a periodic cell of 10.95 by 10.95 Å at 109° (1.13 nm²) that is 27.5 Å high.", "dft": "Plane-wave PAW DFT, with a cutoff of 540 eV (around which the plane waves fade out), a 3×3 mesh of k-points centred on Γ, Gaussian smearing of 0.2 eV and a dipole correction. Each gas is one molecule in a box, at the same cutoff. Structures were converged on r²SCAN+rVV10's own forces, to 0.03 eV/Å unless a doubt says otherwise, by our optimiser, in which a learned potential only chooses the next point. Each energy is then a single point with a search for lower electronic states, magnetic ones included. The values in optB88-vdW, rev-vdW-DF2 and RPBE are such single points on r²SCAN+rVV10's structures, and not those methods' own minima or saddles. RPBE has no dispersion term, so can put a state that dispersion binds, as it does a large adsorbed molecule, far too high.", "search_for_poses": "Poses of the whole molecule were proposed by the learned potential PET-MAD-S 1.6.0 and another learned potential, from 240 starts and by brief heating. DFT relaxed 6 of the lowest. The bound state is the lowest that stayed whole, of those and of the reactions' own starts, and a lower one may exist.", "search_for_reactions": "The sorts of reaction were chosen by rule, from the molecule's groups and the face's sites. Each was searched with the potential PET-MAD (PET-MAD-S 1.6, learned from r²SCAN without spin), with D3(BJ) added, from many docked starts at a few sites of each kind and from the lowest poses, by climbing from half-made bonds and by driving them. DFT followed the likeliest paths of the likeliest sorts, going by their tops and by how firmly their products are held. A product is its own path's, where one was joined, and a lower one may lie at another site. No barrier was searched for between the gas, the bound state and a path's own start. A lower path, or another reaction altogether, may exist.", "warnings": "The optimiser's points go through the program's interface for dynamics, which can warn of a trajectory's energy whenever the search jumps to an unrelated structure. A real change of electronic state at a given structure shows against its single point, and is then listed as a doubt.", "states": "All of these are r²SCAN+rVV10's, unless a key names another method. An atom's number is its place in the cell, and a bonded neighbour is any atom within about 1.3 times the sum of the covalent radii, which at a saddle can be a mere contact. An imaginary wavenumber is from DFT's curvature along a direction that the optimiser's model gave, so its size is a lower limit. Where a molecule has no bound empty level, its LUMO is a state of its box. A d band's centre is taken from 10 eV below the Fermi level to 5 eV above. The dipole is the whole cell's, and is positive where its positive end is on top. Positions are those of the molecule and the atoms that hold it, with the vacuum along +z."}, "known_errors": ["This method's transition states missed our check against measurements: r²SCAN+rVV10 put 18 of 19, mostly of small molecules on silicon and metals, lower against the gas than experiments do, and was off by 0.38 eV on average (76% of their mean size, or 3.7 decades in a rate at 250 °C), and rev-vdW-DF2 by 0.30 eV (59%). A second check judged r²SCAN+rVV10's mean errors by pass marks that we fixed beforehand. Its measurements are mostly of small molecules, and its desorptions mostly of weakly bound ones, near 200 K. The 55 free-energy barriers to desorption from metals were 22% off, mostly too high, which passes, but is no better than guessing one value for all (rev-vdW-DF2 was 30% off, mostly too low, and misses). Without Au and Ag r²SCAN+rVV10's error is 32%, which would miss. The 31 on bare oxides and graphite were 18% off, which passes (rev-vdW-DF2 was 29% off, and misses). The 20 prefactors of desorption were 1.5 decades off, mostly too high, which only just passes, but is no better than guessing one value for all. The 16 free-energy barriers to a first reaction on metals were 26% off, mostly too low, which misses (rev-vdW-DF2 was 26% off, mostly too low, and misses). The 14 free-energy barriers to a layer's decomposition on metals were 51% off, mostly too high, which misses, and is no better than guessing one value for all (rev-vdW-DF2 was 50% off, and misses). The worst was four times too high, in a perfect layer that left its fragments no free site, and 3 more layers gave no value. The 10 chances that a precursor reacts at a collision were 4.2 decades off, too high in 8, which misses, and is no better than guessing one value for all (rev-vdW-DF2 was 4.0 decades off, too high in 8, and misses). About half of those references are our estimates from the dose that saturates a face, whereas the calculation is for its best site. The 12 chances that H₂ or CH₄ reacts at a collision with a metal were 1.6 decades off, too high in 12, which passes (rev-vdW-DF2 was 1.0 decades off, too high in 10, and passes). The 43 full layers' densities were 27% off, which misses. On metals the outcome was right for 42 of 43 molecules that react on heating, and 18 of 27 that leave whole, which misses. Another 5 of its slowest cases hadn't ended. No rate was checked for a precursor of Mo, Ru or Hf, on a native oxide, or for any precursor on a layer.", "In r²SCAN+rVV10, 39 bound states moved by 0.02 eV on average (1% of the binding), and by 0.2 eV at most. The tops of 34 fastest reactions moved by 0.11 eV (11% of the barrier): four were lower by 0.1 to 0.5 eV, and three were higher, the worst by 0.8 and 1.2 eV. Once a slower reaction's top fell by 0.5 eV, which made it the fastest. Both searches share their potentials and their rules for sites, so they can miss the same path.", "Outside the rates, energies are electronic ones, extrapolated to no smearing, with no zero-point, thermal or entropy terms and no spin–orbit coupling. They hold for this slab and coverage, and the slab's size wasn't varied for this case.", "The face is one ideal slab, without steps, defects or impurities other than any that its description names, and it carries one such molecule in each cell.", "These are calculated steps on ideal slabs, and no forecast of whether or where a film grows, even where the methods agree. A rule that we built on such steps called 22 of 50 published cases of selective deposition rightly (44%), where always saying “no selectivity” gets 25."], "doubts": ["Some of these results are doubtful; see the notes after them."], "binding": {"value": {"quantity": "adsorption energy, which is negative where it binds. With its sign turned it's the barrier to desorption, if none lies in the way of adsorption", "eV": {"r²SCAN+rVV10": -5.52, "optB88-vdW": -4.43, "rev-vdW-DF2": -4.76, "RPBE": -2.29}, "agreement": "The slab's 3 methods with dispersion agree on the sign, and span 1.09 eV, or 20% of r²SCAN+rVV10's value. RPBE, without dispersion, has the same sign as r²SCAN+rVV10."}, "relaxed_poses_above_the_lowest_in_r²SCAN+rVV10_eV": "0.00 (it reacted), 0.00 (it reacted), 0.37, 0.61, 0.72, 0.80. These are the relaxations' own energies, before any search for a lower magnetic state.", "held_by": "8 bonds between its C and the face's W, 4 bonds between its Mo and the face's W and 4 bonds between its O and the face's W", "shortest_distances_Å": {"its C to the face's W": 2.01, "its Mo to the face's W": 2.74, "its O to the face's W": 2.05}, "its_most_stretched_bond": "Mo–C, by 27%", "states": {"the surface alone": {"bonded_neighbours_Å": {"W61": "10 W at 2.68 to 3.16", "W62": "10 W at 2.68 to 3.16"}, "bader_charges_e": {"W61": -0.06, "W62": -0.06}, "work_function_eV": 4.99, "d_band_centres_from_the_fermi_level_eV": {"W61": -0.2, "W62": -0.2}, "dipole_e_Å": 0.06}, "the free molecule": {"bonded_neighbours_Å": {"Mo65": "C74 2.05, C66 2.05, C72 2.05, C70 2.05, C68 2.05, C76 2.05", "C66": "O67 1.14, Mo65 2.05", "C72": "O73 1.14, Mo65 2.05"}, "bader_charges_e": {"Mo65": 1.45, "C66": 0.93, "C72": 0.93}, "homo_lumo_gap_eV": {"r²SCAN+rVV10": 3.91}}, "the bound molecule": {"bonded_neighbours_Å": {"W61": "C72 2.07, 10 W at 2.67 to 3.27, Mo65 2.91", "W62": "C66 2.01, 10 W at 2.65 to 3.39, Mo65 3.29", "Mo65": "C76 2.00, C70 2.02, C68 2.04, C72 2.29, C74 2.32, C66 2.62, W50 2.74, W61 2.91, W49 3.10, W62 3.29", "C66": "O67 1.37, W62 2.01, W51 2.27, W50 2.27, Mo65 2.62", "C72": "O73 1.25, W61 2.07, W64 2.35, Mo65 2.29"}, "bader_charges_e": {"W61": 0.22, "W62": 0.29, "Mo65": 1.22, "C66": -0.32, "C72": 0.16, "sum over the atoms from the gas": -3.26}, "work_function_eV": 5.2, "dipole_e_Å": -0.08}}, "vibrations": {"method": "r²SCAN+rVV10, harmonic, with imaginary wavenumbers written as negative", "moving_atoms": "C6MoO6", "zero_point_energy_less_the_reactants_eV": -0.1, "wavenumbers_per_cm": [2091, 2054, 2041, 1386, 1143, 1036, 569, 559, 549, 541, 507, 481, 470, 452, 437, 428, 418, 409, 399, 397, 386, 361, 352, 305, 295, 286, 254, 178, 173, 158, 133, 114, 87, 81, 75, 64, 59, 49, 42]}, "positions_Å": "W49 3.66 5.19 12.72; W50 2.70 7.83 12.70; W51 1.90 10.37 12.69; W54 5.47 7.78 12.75; W61 0.86 5.13 12.63; W62 -0.09 7.63 12.65; W63 -0.86 10.33 12.77; W64 1.89 2.56 12.79; Mo65 1.95 6.48 14.96; C66 1.01 8.70 13.95; O67 0.72 9.95 14.41; C68 0.19 6.42 15.96; O69 -0.80 6.37 16.54; C70 2.56 8.05 16.08; O71 2.95 8.92 16.70; C72 1.62 4.30 14.36; O73 1.76 3.17 14.88; C74 4.11 6.66 14.13; O75 5.13 7.27 14.71; C76 2.91 5.34 16.31; O77 3.45 4.68 17.06"}, "reactions": [{"sort": "scission of its Mo–CO bond", "equation": "Mo(CO)₆ → Mo(CO)₅* + CO*", "outcome": "DFT joined no sound path from the reactants to the product. Nor did it find a saddle near the proposed top. The product has a lower form, which a learned potential found and DFT relaxed, and the way to it wasn't calculated. The reaction energy is that form's.", "doubts": ["Some of these results are doubtful; see the notes after them."], "values": [{"quantity": "energy of the constrained top, from the reactants apart", "eV": {"r²SCAN+rVV10": -5.6, "optB88-vdW": -4.5, "rev-vdW-DF2": -4.84, "RPBE": -2.34}, "agreement": "The slab's 3 methods with dispersion agree on the sign, and span 1.10 eV, or 20% of r²SCAN+rVV10's value. RPBE, without dispersion, has the same sign as r²SCAN+rVV10."}, {"quantity": "reaction energy with all the products on the surface, from the reactants apart", "eV": {"r²SCAN+rVV10": -6.22, "optB88-vdW": -5.06, "rev-vdW-DF2": -5.41, "RPBE": -2.95}, "agreement": "The slab's 3 methods with dispersion agree on the sign, and span 1.16 eV, or 19% of r²SCAN+rVV10's value. RPBE, without dispersion, has the same sign as r²SCAN+rVV10."}], "states": [{"state": "the constrained top", "lengths_Å": {"Mo65–C70": 2.58, "C70–W61": 2.03}, "bonded_neighbours_Å": {"W61": "C70 2.03, 10 W at 2.70 to 3.19, Mo65 3.35", "Mo65": "C72 2.01, C76 2.03, C68 2.04, C66 2.25, C74 2.31, C70 2.58, W49 2.73, W64 2.94, W52 3.03, W61 3.35", "C70": "O71 1.32, W61 2.03, W50 2.27, W49 2.35, Mo65 2.58"}, "bader_charges_e": {"W61": 0.33, "Mo65": 1.22, "C70": -0.17}, "work_function_eV": 5.15, "dipole_e_Å": -0.05}, {"state": "the settled product", "bonded_neighbours_Å": {"W49": "C70 2.01, 10 W at 2.74 to 3.23, Mo65 3.31", "W61": "C70 2.58, 10 W at 2.64 to 3.16", "Mo65": "C72 2.04, C74 2.05, C76 2.05, C66 2.21, C68 2.22, W53 2.73, W52 2.73, W56 2.88, W49 3.31", "C70": "O71 1.17, W49 2.01, W61 2.58, W50 2.61"}, "bader_charges_e": {"W49": 0.37, "W61": 0.08, "Mo65": 1.14, "C70": 0.5}, "work_function_eV": 5.29, "dipole_e_Å": -0.13}], "positions_Å": {"the constrained top": "W49 3.75 5.17 12.69; W50 2.78 7.73 12.78; W52 4.51 2.47 12.63; W53 6.42 5.25 12.66; W56 7.30 2.62 12.76; W61 0.95 5.15 12.77; W63 2.75 -0.04 12.75; W64 1.74 2.58 12.64; Mo65 3.09 3.79 14.95; C66 2.60 1.69 14.30; O67 2.66 0.54 14.82; C68 1.38 3.72 16.06; O69 0.43 3.67 16.70; C70 2.13 6.05 14.16; O71 2.46 7.18 14.75; C72 4.12 2.55 16.15; O73 4.71 1.83 16.81; C74 5.17 3.90 13.95; O75 6.47 4.00 14.37; C76 3.90 5.22 16.15; O77 4.42 5.99 16.80", "the settled product": "W49 3.70 5.13 12.81; W50 2.75 7.70 12.63; W51 -5.53 -0.04 12.66; W52 4.49 2.50 12.72; W53 -4.51 5.26 12.72; W55 -2.76 -0.03 12.75; W56 -3.64 2.57 12.56; W57 -1.81 5.23 12.65; W60 -0.90 2.61 12.75; W61 0.96 5.16 12.63; Mo65 -5.10 3.61 14.81; C66 -3.10 4.07 13.99; O67 -1.78 3.99 14.37; C68 -4.87 1.56 13.99; O69 -4.36 0.34 14.37; C70 2.71 5.81 14.42; O71 2.23 6.12 15.45; C72 -4.02 2.85 16.37; O73 -3.38 2.40 17.20; C74 -5.29 5.45 15.70; O75 -5.41 6.44 16.26; C76 -6.89 3.15 15.70; O77 -7.86 2.92 16.27"}, "notes_on_the_results": {"doubts": ["Its top is no saddle, but a structure on the way that stands in for one, so it's rough."]}}], "rates": {"about": "Rates are by transition-state theory, from each named method's energies on r²SCAN+rVV10's structures, with a value for each temperature. The spread is the range of the methods' logarithms. rev-vdW-DF2 and optB88-vdW are close kin, so their agreement shows little. Gases are ideal, with their translation, rigid rotation, symmetry number and spin. Calculated vibrations are r²SCAN+rVV10's harmonic ones, of the whole molecule and of the surface's light atoms that it engages. A small imaginary one counts as real, and any under 50 cm⁻¹ is raised to that. Estimated vibrations come from a rule of ours, which turns a gas's rigid motions into soft vibrations and is fitted to calculated ones, so their prefactors are only typical ones. On 919 calculated states, most of them outside that fit, it misses the free energy's thermal part by 12% on average (about 13-fold in a rate at 280 °C), and by far more with bulky ligands, so it's shifted to match a like calculated state where there is one. Every site is taken to cover 0.2 nm², to match the calculated one, to ignore its neighbours and to trap each molecule that strikes it while it's empty. Desorption follows from that by detailed balance. “At once” marks a constant over kT/h, about 10¹³ s⁻¹, where this theory fails and no spread is given. A reaction's rate is how fast an unreacted site is converted for good, if that were its only reaction. A product can fall back until its by-product leaves, or until a further step uses it up, which is assumed to take a second. Only the time that a site spends unreacted is counted, so a rate can exceed that step's. The rate includes the wait for a molecule, so it can't exceed the collisions, and methods that all reach that limit may still differ on the barrier. Tunnelling, other conformers and a weakly bound molecule's free gliding are left out, so the spread isn't the whole error. These are single steps on an ideal face, and not rates of growth.", "celsius": [150, 250, 350, 450], "gas_pressure_Pa": 10, "log10_collisions_with_a_site_per_second": [4.2, 4.2, 4.1, 4.1], "the_whole_molecule": {"vibrations": "calculated", "entropy_of_adsorption_J_per_mol_K_at_250_C_and_1_bar": -229, "desorption": {"log10_prefactor_per_second_at_250_C": 19.9, "arrhenius_activation_energy_eV_at_250_C": {"r²SCAN+rVV10": 5.56, "rev-vdW-DF2": 4.8, "optB88-vdW": 4.46}, "log10_rate_constant_per_second": {"r²SCAN+rVV10": [-46.4, -33.7, -25.1, -18.9], "rev-vdW-DF2": [-37.3, -26.3, -18.9, -13.6], "optB88-vdW": [-33.3, -23.1, -16.2, -11.3], "spread": [13.1, 10.6, 8.9, 7.6]}}, "log10_share_of_sites_taken_if_it_did_not_react": {"r²SCAN+rVV10": [0.0, 0.0, 0.0, 0.0], "rev-vdW-DF2": [0.0, 0.0, 0.0, 0.0], "optB88-vdW": [0.0, 0.0, 0.0, 0.0], "spread": [0.0, 0.0, 0.0, 0.0]}}, "reactions": [{"equation": "Mo(CO)₆ → Mo(CO)₅* + CO*", "note": "A constrained structure stands in for its transition state, so its rate is rough.", "vibrations": "calculated and estimated", "over_its_transition_state_from_the_bound_molecule": {"log10_rate_constant_per_second": {"r²SCAN+rVV10": ["at once", "at once", "at once", "at once"], "rev-vdW-DF2": ["at once", "at once", "at once", "at once"], "optB88-vdW": ["at once", "at once", "at once", "at once"]}}, "log10_reverse_rate_constant_per_second": {"r²SCAN+rVV10": [5.2, 6.7, 7.8, 8.5], "rev-vdW-DF2": [5.7, 7.1, 8.1, 8.8], "optB88-vdW": [5.9, 7.3, 8.2, 8.9], "spread": [0.7, 0.6, 0.4, 0.4]}, "log10_chance_that_a_colliding_molecule_reacts_before_it_leaves": {"r²SCAN+rVV10": [0.0, 0.0, 0.0, 0.0], "rev-vdW-DF2": [0.0, 0.0, 0.0, 0.0], "optB88-vdW": [0.0, 0.0, 0.0, 0.0], "spread": [0.0, 0.0, 0.0, 0.0]}, "log10_rate_per_site_per_second": {"r²SCAN+rVV10": [4.2, 4.2, 4.1, 4.0], "rev-vdW-DF2": [4.2, 4.1, 4.1, 4.0], "optB88-vdW": [4.2, 4.1, 4.1, 4.0], "spread": [0.0, 0.1, 0.0, 0.0]}}]}, "notes_on_the_results": {"doubts": ["The bound molecule has a bond far longer than in the gas (Mo–C, by 27%), so it's only loosely called whole."]}, "run_times": ["placing of the adsorbate's starts, by geometry alone: 2 s on 4 vCPUs (AMD EPYC).", "relaxations with a learned potential, and not DFT, 2 runs (77 atoms): 4 to 36 s each on one shared H100.", "anneals by molecular dynamics, and relaxations with a learned potential, and not DFT, 2 runs (77 atoms): 32 to 58 s each on one shared H100.", "search for poses with the learned potential PET-MAD-S 1.6.0 and D3 (77 atoms): 816 s on 16 vCPUs (AMD EPYC).", "r²SCAN+rVV10 relaxation, with the learned potential PET-MAD choosing the steps, 9 runs (64 to 77 atoms): 108 to 759 s each on 16 vCPUs (AMD EPYC, Intel Xeon).", "r²SCAN+rVV10 single point, with a search for lower electronic states, 5 runs (64 to 77 atoms): 536 to 2,313 s each on 16 vCPUs (AMD EPYC, Intel Xeon).", "r²SCAN+rVV10 relaxation of a molecule in the DFT code, with the learned potential PET-MAD choosing the steps (13 atoms): 85 s on 8 vCPUs (AMD EPYC).", "r²SCAN+rVV10 single point of a molecule in the DFT code, with a search for lower electronic states (13 atoms): 46 s on 8 vCPUs (AMD EPYC).", "search for the step's paths with the learned potential PET-MAD and D3(BJ) (77 atoms): 3,006 s on 16 vCPUs (AMD EPYC).", "r²SCAN+rVV10 search for saddles and their ends in the DFT code, with the learned potential PET-MAD choosing the steps (77 atoms): 38,724 s on 16 vCPUs (AMD EPYC).", "search for the lowest product with the learned potential PET-MAD and D3(BJ) (77 atoms): 354 s on 16 vCPUs (AMD EPYC).", "r²SCAN+rVV10 search near a path's top in the DFT code, with the learned potential PET-MAD choosing the steps (77 atoms): 429 s on 16 vCPUs (AMD EPYC).", "rev-vdW-DF2 single point, with a search for lower electronic states, 5 runs (64 to 77 atoms): 257 to 548 s each on 16 vCPUs (AMD EPYC).", "optB88-vdW single point, with a search for lower electronic states, 5 runs (64 to 77 atoms): 439 to 913 s each on 16 vCPUs (AMD EPYC, Intel Xeon).", "RPBE single point, with a search for lower electronic states, 5 runs (64 to 77 atoms): 257 to 585 s each on 16 vCPUs (AMD EPYC).", "rev-vdW-DF2 single point of a molecule in the DFT code, with a search for lower electronic states (13 atoms): 25 s on 8 vCPUs (AMD EPYC).", "optB88-vdW single point of a molecule in the DFT code, with a search for lower electronic states (13 atoms): 25 s on 8 vCPUs (AMD EPYC).", "RPBE single point of a molecule in the DFT code, with a search for lower electronic states (13 atoms): 19 s on 8 vCPUs (AMD EPYC).", "r²SCAN+rVV10 force constants by finite differences in the DFT code, 2 runs (77 atoms): 5,316 to 5,695 s each on 16 vCPUs (AMD EPYC).", "r²SCAN+rVV10 force constants by finite differences in the DFT code (13 atoms): 432 s on 8 vCPUs (AMD EPYC)."]}